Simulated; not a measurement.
{"film": "amorphous In–Zn oxide (In:Zn = 1:1)", "defect": "a doubly ionised oxygen vacancy", "series": "Oxygen vacancies in whole cells of amorphous In–Ga–Zn oxides, from film to film", "method": "Plane-wave PAW DFT in our DFT code, at the one k-point (¼, ¼, ¼) and at the film's own fixed lattice. r²SCAN found the structures, with the middle of a smooth cutoff at 330 eV in the searches and then at 540 eV. HSE06, DD-PBE0 and HISS are single points at those structures, at 510 eV. DD-PBE0 has 1/ε∞ = 0.248 of exact exchange, by the film's calculated ε∞, and HISS is a double range-separated hybrid. An even number of electrons was relaxed without spin, and then tested for a lower magnetic state in r²SCAN, but not in the hybrids. \"HSE06, relaxed\" has each structure converged again in HSE06. The search alone was at the k-point (½, ½, ½). A site is named by the metals about its O in the perfect film. A vacancy's site is the O's place that is left over when all O are matched to those by the least movement. The vacancy was relaxed at every O, and again with each near O halfway into it. Further starts came from a learned potential, which relaxed nine hard shakes at every O, and annealed the 16 lowest sites for 16 ps at up to 900 K. The neutral vacancy was relaxed at every O and about the lowest ionised forms, with metals drawn together, but had no anneal of its own, which may raise the level. A neutral form counts only if it keeps its electrons, though one that gives them to the conduction band may lie lower. A minimum or a hop wasn't kept if its atoms that move over 0.5 Å (16 or more, for a neutral form) form a chain across the cell, and so join their own images. A glass can relax for good when it's disturbed. So at low or limiting minima the defect was undone and the film relaxed, and any gain of over 0.05 eV was added back there, and at each minimum that is nearer to that film than to the first. That test can miss a gain, so a low site may still owe some of its depth to one. It can also find a gain that a form hadn't taken, which puts that form too high. A vacancy's O was put back in its own place and in other holes, 24 of them for the lowest sites. A minimum's chain across the cell was counted from the first film. But once the search had ended, up to two refused minima of charge +2 were tested further, if they lay over 0.05 eV under the lowest and had no chain as counted from a film that had relaxed for good. Each was kept if it stayed that low after more tests for a gain, and also after allowing for its change against plain vacancies in a cell four times as large. A gain that those tests found was also added back at any kept minimum that is nearer to its film than to every earlier one. The table's energies are r²SCAN single points at 540 eV on the search's structures. An O's lowest minimum may also be one that the search for hops came upon, and the low sites were searched hardest. The cell's lowest were relaxed again at 540 eV. A linear fit of ours, of the hybrids' energies to interatomic distances, then picked any further minima of charge +2 that a hybrid might put under the lowest, and up to three of those were converged too. One was passed over if it lay in another relaxed film, or if its own or a neighbour's undoing showed a gain in r²SCAN, or by that fit one of over half its depth in a hybrid. No value is the fit's. A formation energy has the Fermi level at the same method's conduction edge, with the atoms at rest, counts O from ½O₂ and H from ½H₂, and has Kumagai and Oba's correction for a charge's images, as the mean over the cell's converged structures at that charge. The level is the Fermi level at which the lowest forms that were found at the two charges tie, wherever they lie in the cell. It's counted from that edge, so one in the gap is negative. Lengths, charges and harmonic wavenumbers are r²SCAN's. In, Ga and Zn count as bonded to O within 2.65, 2.35 and 2.5 Å, and to H within 2.45, 2.2 and 2.25. A bond to O is broken or made if it passes that by 0.15 Å on both sides.", "film's_making": "The film is modelled by 7 cubic, periodic and stoichiometric cells of 162 atoms, with no surface and no hydrogen of their own. A learned potential cooled each from a melt, at 10 K/ps from 1,900 to 700 K, at no pressure. 5 more of this film's cells were dropped for beginning to crystallise. r²SCAN relaxed the cells to zero pressure, though a cube keeps a shear stress of about 1 GPa, and aged them: it put a vacancy (neutral, and +2) or a proton at each O, or a hydride beside each metal atom, relaxed, undid that and relaxed again, and kept any form that was over 0.04 eV lower with no O–O or metal–metal bond. A wider search can still find lower ones. A sputtered or ALD film isn't made so, and its structure may differ.", "known_errors": "In six cells of different compositions, r²SCAN's search for the ionised vacancy went on with more starts at every O, about 65% more hops and a longer anneal at 1,000 K, which lowered the lowest site in two, by 0.05 and 0.15 eV (2 and 10% of the long-range barrier). None of those cells was of lowered density. A minimum that is nearer to several relaxed films than to the first takes the greatest of their gains, which may be too much. At the search's own sites every method takes r²SCAN's gain, which the lowest has in about a third of the cells. Some of a site's depth in a hybrid may be a gain of the film's that r²SCAN lacks. The remaining tests were of defects at single sites in such films. Forms in five compositions were relaxed again in cells eight times as large, in r²SCAN at the lower cutoff and with no new search. Some bare vacancies then gave their electrons to the band, and fell by 0.4 to 1.5 eV (30% of r²SCAN's gap or more), so the small cell can hold forms that a film wouldn't. They were all three neutral ones whose filled level lay within 0.3 eV of the conduction edge, three of 13 from there to 0.7, and seven of nine at +1 within 0.6, but none of 13 deeper forms. With electrons kept at the defect, 39 levels moved by 0.05 eV (root mean square; 4% of that gap), and 81 formation energies by 0.06, but 20 others, in which more than five atoms move over 0.5 Å, by 0.18 (15%). At the same structures, 16 r²SCAN levels differed in VASP by 0.04 eV, and 40 formation energies by 0.07 (root mean squares; 3 and 5% of the gap). From each method's conduction edge, 29 levels lay on average 0.57 eV higher in r²SCAN than in the RPA with G₀W₀'s edge, and 0.40 higher in HSE06 (19 and 14% of G₀W₀'s gap). DD-PBE0's and HISS's differed from the RPA's by 2 and 5% of it (root mean squares), though their gaps are 17% wider.", "lab_check": "We found no measured thermodynamic level or formation energy of this defect in an amorphous film, so those and their trends with composition are unchecked. In crystalline ZnO, each method makes the vacancy deep, with no stable +1 charge, as is observed. Its filled level's depth there was 32% (1.0 eV) less than its absorption peak's energy in HSE06, which misses our bar of 0.8 eV, and 9 to 11% less in DD-PBE0 and HISS. With no bar set, 53 neutral vacancies' filled levels in amorphous InGaZnO₄ were compared with the mean optical depths of states in two sorts of transistor, which were put down to vacancies only by comparison with DFT. On average HSE06's were 17 and 31% too shallow, DD-PBE0's 36 and 13% too deep, and HISS's within 15%. HSE06's gap of amorphous InGaZnO₄ is 21% under measured ones, and DD-PBE0's and HISS's are 8 to 9% over.", "cell": {"name": "cell 4", "atoms": "In36 Zn36 O90", "side_Å": 12.76, "film's_density_g/cm³": 6.32, "defects_per_cm³": "5e+20"}, "table_in_r²SCAN": {"columns": "the O that was taken out and its metals; after a plain relaxation, the O whose place is vacant, the furthest move of an atom in Å and the energy; and the energy of the lowest minimum that was found with the first O's place vacant. Energies are in eV, over the table's lowest.", "rows": ["72 In3Zn 72 1.1 0.18 0.06", "73 In2Zn2 148 2.9 0.94 2.31", "74 In2Zn2 74 0.9 1.32 1.12", "75 Zn4 75 0.5 2.64 2.64", "76 In2Zn2 76 0.4 1.48 1.22", "77 In3Zn 77 0.5 0.73 0.65", "78 InZn3 78 1.1 1.82 1.79", "79 In3Zn 79 0.7 1.86 1.86", "80 In4 80 0.8 1.96 1.96", "81 InZn3 81 1.2 2.14 2.01", "82 InZn3 82 0.7 1.82 1.82", "83 In2Zn 83 0.6 1.17 0.56", "84 In2Zn 84 0.8 1.82 1.06", "85 In2Zn2 85 1.4 1.30 1.20", "86 In3Zn 86 0.6 1.62 1.34", "87 InZn3 87 0.9 0.62 0.34", "88 In2Zn 88 0.7 0.84 0.44", "89 In3Zn 89 0.8 1.77 1.59", "90 In4 90 0.6 2.42 2.42", "91 In2Zn3 91 0.7 0.83 0.31", "92 In3 92 1.3 1.06 0.56", "93 In4 93 1.3 0.56 0.51", "94 In3Zn 94 0.6 0.93 0.93", "95 In4 95 0.8 1.89 1.50", "96 Zn4 96 0.9 1.77 1.77", "97 In3Zn 130 1.9 0.96 2.16", "98 In2Zn2 98 0.3 1.81 1.81", "99 In3 99 0.4 2.55 2.55", "100 In2Zn2 100 0.7 1.37 1.27", "101 In4 101 0.7 0.90 0.82", "102 In4 102 1.1 0.90 0.65", "103 InZn3 103 0.7 1.89 1.89", "104 In3Zn 158 1.7 1.13 0.67", "105 In2Zn2 105 0.6 1.14 0.99", "106 In2Zn 106 1.3 0.46 0.46", "107 In2Zn2 107 0.5 2.29 1.77", "108 In3Zn 108 0.5 0.55 0.30", "109 In4 109 0.8 2.05 2.05", "110 In3Zn 143 3.2 1.37 none", "111 In3 111 1.1 1.89 1.89", "112 In4 112 0.6 0.63 0.59", "113 In2Zn2 113 1.5 1.38 1.38", "114 InZn2 114 0.9 1.65 1.65", "115 InZn2 115 0.8 0.57 0.44", "116 In3Zn 116 1.1 1.41 1.41", "117 InZn2 117 1.4 1.43 1.39", "118 InZn2 118 0.5 0.69 0.48", "119 In3Zn 119 0.8 1.38 1.38", "120 InZn3 120 0.9 1.86 1.31", "121 In2Zn2 121 0.5 2.42 2.20", "122 In3 122 1.2 0.55 0.18", "123 In3Zn 123 1.2 1.22 1.01", "124 In2Zn2 124 0.6 1.97 1.97", "125 In4 125 0.4 1.91 1.43", "126 In4 126 0.3 1.15 1.15", "127 In3Zn 127 1.4 1.13 1.13", "128 In2Zn2 128 0.5 1.62 1.39", "129 In2Zn2 129 0.8 1.74 1.74", "130 InZn3 87 1.6 1.07 0.96", "131 In2Zn3 131 1.2 1.28 1.05", "132 In2Zn2 132 0.4 2.45 2.45", "133 In3Zn 125 2.6 1.91 none", "134 In3Zn 134 0.7 2.15 2.15", "135 InZn3 135 1.0 1.61 1.21", "136 InZn3 136 1.0 2.47 2.37", "137 In2Zn2 137 1.9 1.23 1.14", "138 In2Zn2 138 1.0 1.40 1.21", "139 In2Zn3 139 0.6 2.17 2.17", "140 InZn3 118 2.6 0.69 none", "141 InZn3 141 0.7 2.52 2.15", "142 In3Zn 142 0.6 0.88 0.88", "143 In3Zn 143 0.5 1.37 1.17", "144 In3Zn 144 0.5 2.58 2.58", "145 InZn3 145 1.3 1.71 1.71", "146 In3Zn 146 0.8 1.91 1.25", "147 In2Zn2 147 0.6 1.77 1.77", "148 In3Zn2 148 0.8 1.13 0.94", "149 In2Zn2 149 0.8 1.75 1.72", "150 In3Zn 150 0.6 1.16 1.16", "151 In2Zn2 158 3.0 0.20 none", "152 In2Zn2 152 0.9 0.63 0.41", "153 InZn3 153 0.5 2.03 2.03", "154 InZn2 154 0.7 1.93 1.15", "155 In3Zn 155 0.9 1.00 1.00", "156 InZn3 156 1.1 1.41 1.41", "157 In2Zn2 157 1.0 1.99 1.99", "158 In3Zn 158 1.4 0.20 0.00", "159 InZn3 159 0.8 2.05 1.69", "160 In2Zn2 158 2.5 0.20 2.31", "161 InZn3 161 1.3 0.96 0.96"], "after_a_plain_relaxation": {"mean_eV": 1.44, "standard_deviation_eV": 0.62, "mean_by_metals_eV": {"In2Zn": "1.07 at 4 sites", "InZn2": "1.25 at 5 sites", "In3Zn": "1.28 at 23 sites", "In2Zn3": "1.43 at 3 sites", "In4": "1.44 at 10 sites", "In2Zn2": "1.47 at 22 sites", "In3": "1.51 at 4 sites", "InZn3": "1.67 at 16 sites"}}}, "cell's_gap_eV": {"r²SCAN": 0.91, "HSE06": 1.94, "DD-PBE0": 2.61, "HISS": 2.85, "HSE06, relaxed": 2.01}, "lowest_at_charge_+2": [{"site": "O 158 (In3Zn)", "its_metals_in_the_perfect_film_(and_how_many_O_each_has)": "Zn at 2.09 Å (4 O), In at 2.21 Å (5 O), In at 2.33 Å (6 O), In at 2.34 Å (6 O)", "film's_change": {"furthest_move": "O by 1.39 Å", "move_over_0.5_Å": "3 O, 3 Zn and 4 In", "bonds_broken": "3 In–O and 2 Zn–O", "bonds_made": "3 In–O and 3 Zn–O"}, "atoms_within_3.5_Å_xyz": "O 1.52 -0.48 1.00; Zn 0.73 -1.95 0.12; In 1.86 1.46 -0.21; O -0.10 2.36 -0.79; Zn -0.04 1.28 -2.45; O 1.71 0.62 -2.12; In -2.07 2.03 -0.34; O -1.88 0.60 -2.26; O -0.84 -2.91 -0.02; O -2.68 0.79 1.21; In 1.14 0.35 2.93; O 0.03 -2.17 -2.40; In -1.91 -1.45 -2.25; O 1.82 2.13 1.77; O 2.44 -2.30 -0.86; Zn -3.22 -1.02 0.87", "formation_energy_eV": {"r²SCAN": 1.32, "HSE06": 1.36, "DD-PBE0": 1.96, "HISS": 2.36, "HSE06, relaxed": 1.36}, "notes": ["Converging it again in HSE06 moved an atom by 0.6 Å, to the same structure as another site, so the two count once in relaxed HSE06."]}, {"site": "O 158 (In3Zn)", "its_metals_in_the_perfect_film_(and_how_many_O_each_has)": "Zn at 2.09 Å (4 O), In at 2.21 Å (5 O), In at 2.33 Å (6 O), In at 2.34 Å (6 O)", "film's_change": {"furthest_move": "O by 1.39 Å", "move_over_0.5_Å": "3 O, 2 Zn and 4 In", "bonds_broken": "3 In–O and 1 Zn–O", "bonds_made": "3 In–O and 2 Zn–O"}, "atoms_within_3.5_Å_xyz": "O 1.52 -0.47 1.02; Zn 0.74 -1.95 0.14; In 1.87 1.47 -0.18; O -0.08 2.37 -0.78; Zn -0.02 1.28 -2.44; O 1.72 0.62 -2.09; In -2.06 2.03 -0.37; O -1.85 0.61 -2.26; O -0.85 -2.89 -0.02; O -2.66 0.80 1.20; In 1.15 0.36 2.95; O 0.05 -2.16 -2.39; In -1.89 -1.44 -2.22; O 1.83 2.15 1.79; O 2.46 -2.29 -0.82; Zn -3.22 -1.01 0.87; Zn 2.10 -1.20 -2.52", "formation_energy_eV": {"r²SCAN": 1.34, "HSE06": 1.35, "DD-PBE0": 1.95, "HISS": 2.29, "HSE06, relaxed": 1.36}}, {"site": "O 72 (In3Zn)", "its_metals_in_the_perfect_film_(and_how_many_O_each_has)": "Zn at 1.92 Å (4 O), In at 2.15 Å (5 O), In at 2.39 Å (6 O), In at 2.41 Å (6 O)", "film's_change": {"furthest_move": "Zn by 1.26 Å", "move_over_0.5_Å": "3 Zn, 5 O and 3 In", "bonds_broken": "4 In–O and 1 Zn–O", "bonds_made": "4 In–O and 2 Zn–O"}, "atoms_within_3.5_Å_xyz": "O -1.24 1.08 -1.17; In -1.18 1.60 0.84; O 0.81 1.48 1.47; In 1.98 -0.02 -1.57; Zn -1.44 -0.58 -2.00; In 1.62 -0.32 1.99; O 2.77 -0.25 0.27; O 0.40 -0.89 -2.68; O -1.69 0.24 2.36; O 0.97 -2.28 2.03; O 1.83 2.17 -1.68; O -0.77 -3.28 -0.88", "formation_energy_eV": {"r²SCAN": 1.38, "HSE06": 1.32, "DD-PBE0": 1.92, "HISS": 2.18, "HSE06, relaxed": 1.35}}, {"site": "O 72 (In3Zn)", "its_metals_in_the_perfect_film_(and_how_many_O_each_has)": "Zn at 1.92 Å (4 O), In at 2.15 Å (5 O), In at 2.39 Å (6 O), In at 2.41 Å (6 O)", "film's_change": {"furthest_move": "Zn by 1.29 Å", "move_over_0.5_Å": "4 Zn, 4 O and 3 In", "bonds_broken": "4 In–O and 2 Zn–O", "bonds_made": "3 In–O and 3 Zn–O"}, "atoms_within_3.5_Å_xyz": "O -1.18 1.06 -1.15; In -1.17 1.61 0.86; O 0.81 1.52 1.52; In 1.94 -0.03 -1.58; Zn -1.44 -0.59 -1.99; In 1.59 -0.31 2.01; O 2.72 -0.23 0.27; O -1.63 0.20 2.35; O 0.39 -0.90 -2.70; O 0.97 -2.27 2.05; O 1.84 2.17 -1.72; O -0.29 3.48 -0.18", "formation_energy_eV": {"r²SCAN": 1.38, "HSE06": 1.35, "DD-PBE0": 1.95, "HISS": 2.24, "HSE06, relaxed": 1.35}, "notes": ["Converging it again in HSE06 moved an atom by 0.6 Å, to the same structure as another site, so the two count once in relaxed HSE06."]}], "lowest_at_charge_0,_from_210_starts": [{"site": "O 151 (In2Zn2)", "trapped_electrons": {"of_the_highest_filled_level": "In with 4 O has 17% (and gains 0.62 e), Zn with 3 O has 16% (and gains 0.43 e)", "closest_of_those_metals": "In–Zn at 2.56 Å, against 3.66 in the perfect film"}, "film's_change": {"furthest_move": "In by 1.46 Å", "move_over_0.5_Å": "1 In, 3 O and 3 Zn", "bonds_broken": "3 In–O and 2 Zn–O", "bonds_made": "2 In–O and 3 Zn–O"}, "atoms_within_3.5_Å_xyz": "Zn 1.49 0.50 0.02; In -0.36 -1.59 -0.24; O 0.78 -0.64 1.62; Zn -0.32 0.38 -1.87; O 1.30 1.48 -1.70; O -1.61 1.72 1.24; In 0.10 1.29 2.39; O 1.78 1.93 1.43; O -1.73 -2.17 1.26; Zn -1.81 2.44 -0.62; O 1.39 -2.80 -0.11; O -2.16 1.21 -2.15; Zn -0.59 -1.73 2.85; O 3.41 0.10 0.12", "formation_energy_eV": {"r²SCAN": 2.3, "HSE06": 1.96, "DD-PBE0": 1.97, "HISS": 2.29, "HSE06, relaxed": 1.96}}, {"site": "O 151 (In2Zn2)", "trapped_electrons": {"of_the_highest_filled_level": "In with 3 O has 13% (and gains 0.71 e), Zn with 3 O has 8% (and gains 0.28 e), Zn with 3 O has 8% (and gains 0.25 e)", "closest_of_those_metals": "Zn–Zn at 2.49 Å, against 2.67 in the perfect film"}, "film's_change": {"furthest_move": "In by 1.46 Å", "move_over_0.5_Å": "1 In, 1 Zn and 1 O", "bonds_broken": "2 In–O and 1 Zn–O", "bonds_made": "2 In–O and 1 Zn–O"}, "atoms_within_3.5_Å_xyz": "Zn 1.39 0.56 -0.19; In -0.28 -1.58 -0.30; Zn -0.36 0.52 -1.95; O -1.40 1.63 1.20; O 1.28 1.55 -1.89; In 0.31 1.16 2.49; O 1.69 1.91 1.21; O -1.63 -2.10 1.24; Zn -1.79 2.45 -0.58; O 1.47 -2.77 -0.14; O -2.20 1.20 -2.12; O 3.28 0.10 0.02; O 1.85 -0.35 2.88", "formation_energy_eV": {"r²SCAN": 2.44, "HSE06": 2.16, "DD-PBE0": 2.17, "HISS": 2.55, "HSE06, relaxed": 2.17}}, {"site": "O 151 (In2Zn2)", "trapped_electrons": {"of_the_highest_filled_level": "In with 3 O has 13% (and gains 0.69 e), Zn with 3 O has 8% (and gains 0.28 e), Zn with 3 O has 8% (and gains 0.25 e)", "closest_of_those_metals": "Zn–Zn at 2.48 Å, against 2.67 in the perfect film"}, "film's_change": {"furthest_move": "In by 1.37 Å", "move_over_0.5_Å": "1 In and 1 O", "bonds_broken": "2 In–O", "bonds_made": "2 In–O"}, "atoms_within_3.5_Å_xyz": "Zn 1.40 0.58 -0.19; In -0.22 -1.60 -0.24; Zn -0.35 0.49 -1.95; O -1.40 1.57 1.20; O 1.29 1.54 -1.91; In 0.35 1.14 2.50; O 1.70 1.92 1.21; O -1.67 -2.12 1.20; Zn -1.77 2.42 -0.57; O 1.56 -2.77 -0.15; O -2.19 1.17 -2.12; O 3.29 0.10 0.01; O 1.91 -0.33 2.88", "formation_energy_eV": {"r²SCAN": 2.53, "HSE06": 2.25, "DD-PBE0": 2.25, "HISS": 2.6, "HSE06, relaxed": 2.25}}], "level_(+2/0)_from_the_conduction_edge_eV": {"r²SCAN": 0.49, "HSE06": 0.32, "DD-PBE0": 0.03, "HISS": 0.05, "HSE06, relaxed": 0.3}, "methods_agree_on_its_sign": true, "notes": ["The defect was undone at 54 minima of charge +2, and gains of up to 0.05 eV were added back at 12 of all 462.", "In the search's r²SCAN a refused minimum lay 0.89 eV (66% of the long-range barrier) under the lowest site, in a film that had relaxed for good, with the gain that was then known added back. It wasn't kept, as its own or a neighbouring minimum's test found a still lower film, though it may not have taken all that gain."], "run_times": ["rough r²SCAN relaxations of a search, in our DFT code, 76 runs (161 atoms): 89 to 543 s each on 8 vCPUs (AMD EPYC).", "relaxations with a learned potential, and not DFT, 2 runs (161 atoms): 48 to 88 s each on one shared H100.", "rough r²SCAN relaxations of a search, in our DFT code, 36 runs (161 to 162 atoms): 11 to 59 s each on one H200.", "anneals by molecular dynamics, and relaxations with a learned potential, and not DFT, 2 runs (161 atoms): 145 to 256 s each on one shared H100.", "r²SCAN single points at the search's sites, with the search for lower states, in our DFT code, 6 runs (161 atoms): 65 to 98 s each on one H200.", "r²SCAN relaxation and single point, in our DFT code, 11 runs (161 to 162 atoms): 13 to 19 s each on one H200.", "single points in HSE06, DD-PBE0, HISS, with the search for lower states, in our DFT code, 23 runs (161 to 162 atoms): 38 to 63 s each on one H200.", "HSE06 relaxation and single point, in our DFT code, 11 runs (161 to 162 atoms): 19 to 30 s each on one H200.", "single points in r²SCAN, HSE06, DD-PBE0, HISS, with the search for lower states, in our DFT code (162 atoms): 127 s on one H200.", "single points in HSE06, with the search for lower states, in our DFT code (162 atoms): 40 s on one H200.", "the whole cell's rough r²SCAN force constants, by finite differences, in our DFT code, 19 runs (161 atoms): 116 to 152 s each on one H200.", "r²SCAN saddle search and single point, in our DFT code, 12 runs (161 atoms): 12 to 18 s each on one H200.", "HSE06 saddle search and single point, in our DFT code, 11 runs (161 atoms): 25 to 46 s each on one H200.", "the molecule O₂ in each method, in our DFT code (2 atoms): 44 s on one H200.", "r²SCAN saddle search and single point, in our DFT code, 7 runs (161 atoms): 277 to 475 s each on 8 vCPUs (Intel Xeon).", "single points in HSE06, DD-PBE0, HISS, with the search for lower states, in our DFT code, 7 runs (161 atoms): 37 to 70 s each on one H100.", "HSE06 saddle search and single point, in our DFT code, 7 runs (161 atoms): 28 to 39 s each on one H100.", "the whole cell's rough r²SCAN force constants, by finite differences, in our DFT code, 7 runs (161 atoms): 121 to 153 s each on one H100."]}